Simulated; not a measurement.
{"formula": "InAs", "space_group": "P6_3mc", "property": "Seebeck coefficient against doping and temperature", "of": {"carriers": "electrons"}, "method": {"name": "Boltzmann equation at a constant relaxation time, on HSE06's bands with spin–orbit coupling, as our own script fitted them to its levels and r²SCAN's", "program": "The DFT code and BoltzTraP2 26.3.1", "known_error": "In our tests on five undoped semimetals at 300 K, it had the wrong sign in two, and missed the measured coefficients by 8 to 79 μV/K, while it gave another, Fe₂VAl, a false gap of about 1 eV. In later tests with the DFT code on ScAs and WSi₂, whose bands overlap by over 1 eV, it had the right signs, and missed their small coefficients by up to 7 μV/K. In our tests on 16 doped crystals with gaps under 1 eV in r²SCAN, it missed 66 measured coefficients by 20 μV/K in the median, and nine in ten by under 70."}, "notes": ["BoltzTraP2 interpolated the bands from 76 k-points that symmetry leaves distinct, and misses further points near the edges by about 4 meV.", "The undoped values hang on the gap, and the coefficient above all on the assumption that electrons and holes have the same relaxation time. At 300 K they hold only for a perfect crystal, since a real one's defects can outnumber so few carriers.", "Each mass is that of one parabolic band with as many electrons and the same conductivity or Seebeck coefficient. Those are of the electrons alone, and count the undoped crystal's own among them.", "The values without an axis are for grains of all orientations side by side.", "While one sign of carrier conducts, the coefficient depends on how the relaxation time changes with energy, and not on its length. The second set of values has scattering in proportion to the density of states, which in doped crystals missed measurements by more, nearly always falling short, and sometimes had the wrong sign.", "The highest power factor is sought among the dopings of 10¹⁷ to 10²¹ per cm³ that give the coefficient the carriers' own sign, and leave the Fermi level within 0.5 eV of the gap.", "Doping only moves the Fermi level in the static crystal's bands, which is crude at 10²¹ per cm³. Phonon drag and polarons are left out, and whether the crystal can be so doped or so heated isn't calculated."], "caution": "Some of these results are doubtful; see the notes after them.", "values": {"net_doping_per_cm3": [1e+18, 1e+19, 1e+20, 1e+21], "seebeck_coefficient_microvolt_per_K": {"300 K": [-95, -32, null, null], "600 K": [-170, -65, null, null], "900 K": [-190, -97, null, null]}, "seebeck_coefficient_with_scattering_by_density_of_states_microvolt_per_K": {"300 K": [-46, -3, null, null], "600 K": [-101, -10, null, null], "900 K": [-128, -23, null, null]}, "seebeck_coefficient_by_axis_microvolt_per_K": {"a": {"300 K": [-95, -32, null, null], "600 K": [-168, -64, null, null], "900 K": [-187, -95, null, null]}, "c": {"300 K": [-96, -33, null, null], "600 K": [-172, -67, null, null], "900 K": [-196, -99, null, null]}}, "conductivity_over_relaxation_time_1e18_per_ohm_m_s": {"300 K": [0.67, 3.9, null, null], "600 K": [0.59, 3.8, null, null], "900 K": [0.68, 3.6, null, null]}, "conductivity_over_relaxation_time_by_axis_1e18_per_ohm_m_s": {"a": {"300 K": [0.65, 3.8, null, null], "600 K": [0.58, 3.6, null, null], "900 K": [0.66, 3.5, null, null]}, "c": {"300 K": [0.69, 4.2, null, null], "600 K": [0.62, 4.1, null, null], "900 K": [0.72, 3.9, null, null]}}, "undoped_seebeck_coefficient_microvolt_per_K": {"300 K": -536, "600 K": -273, "900 K": -189}, "undoped_seebeck_coefficient_with_scattering_by_density_of_states_microvolt_per_K": {"300 K": -583, "600 K": -270, "900 K": -173}, "undoped_seebeck_coefficient_by_axis_microvolt_per_K": {"a": {"300 K": -515, "600 K": -265, "900 K": -182}, "c": {"300 K": -578, "600 K": -288, "900 K": -201}}, "undoped_conductivity_over_relaxation_time_1e18_per_ohm_m_s": {"300 K": 0.00074, "600 K": 0.073, "900 K": 0.4}, "undoped_conductivity_over_relaxation_time_by_axis_1e18_per_ohm_m_s": {"a": {"300 K": 0.00074, "600 K": 0.073, "900 K": 0.39}, "c": {"300 K": 0.00075, "600 K": 0.075, "900 K": 0.42}}, "undoped_carriers_of_each_sign_per_cm3": {"300 K": 850000000000000.0, "600 K": 1e+17, "900 K": 7.1e+17}, "fermi_level_above_the_conduction_band_bottom_eV": {"300 K": [0.1, 0.35, null, null], "600 K": [0.07, 0.33, null, null], "900 K": [0.05, 0.31, null, null]}, "conductivity_mass_in_electron_masses": {"300 K": [0.042, 0.072, null, null], "600 K": [0.048, 0.074, null, null], "900 K": [0.056, 0.078, null, null]}, "seebeck_mass_in_electron_masses": {"300 K": [0.034, 0.05, null, null], "600 K": [0.037, 0.051, null, null], "900 K": [0.042, 0.054, null, null]}, "highest_power_factor_over_relaxation_time_1e10_W_per_m_K2_s": {"300 K": 0.64, "600 K": 1.8, "900 K": 3.4}, "doping_at_that_power_factor_per_cm3": {"300 K": 5e+17, "600 K": 2e+18, "900 K": 8e+18}, "seebeck_coefficient_at_that_power_factor_microvolt_per_K": {"300 K": -130, "600 K": -127, "900 K": -107}, "gap_of_these_bands_eV": 0.36}, "structure": {"cell": {"a": 4.291, "c": 7.054}, "sites": [["In", "2b", "1/3", "2/3", 0], ["As", "2b", "1/3", "2/3", 0.3743]], "relaxed_in": "r²SCAN+rVV10", "starting_structure": "a calculated one from the Open Quantum Materials Database"}, "ground_state": {"method": "r²SCAN+rVV10", "program": "dft", "energy_above_hull_meV_per_atom": 7, "magnetic_order": "none"}, "notes_on_the_results": {"notes": ["The bands are r²SCAN's, corrected by a fit to HSE06's own levels at 47 k-points. Near the edges the fit misses a point that is left out of it by about 2 meV, on average.", "The bands have a gap of 0.36 eV, against a gap of 0.11 eV in r²SCAN with spin–orbit coupling.", "Within 0.3 eV of their bottom, the conduction bands have minima at Γ (one valley).", "The undoped crystal's own electrons and holes change the coefficient by 10 μV/K or more up to 10¹⁸ per cm³ at 900 K, and the second set's often at heavier doping and lower temperature too. Those values hang on the gap, and on giving electrons and holes the same relaxation time.", "A null Seebeck coefficient at one doping is where the Fermi level would lie over 0.5 eV beyond the gap, which wasn't calculated.", "The remaining notes are on the crystal's structure and ground state.", "The crystal lies 7 meV per atom above another structure of this formula, a measured one (COD 1537448) in space group F-43m.", "In r²SCAN+rVV10, a gap as narrow as this crystal's is often half the real one, or less."]}, "run_times": {"this_property": ["r²SCAN single point, 2 runs (4 atoms): 6 s (108 k-points) and 10 s (486 k-points) on 4 vCPUs (Intel Xeon).", "r²SCAN single point with band energies, 2 runs (4 atoms, 245 k-points): 6 s (bands at 3 k-points) and 14 s (bands at 112 k-points) on 4 vCPUs (Intel Xeon).", "r²SCAN+SOC single point with band energies, 5 runs (4 atoms, 196 k-points): from 16 s (bands at 10 k-points) to 41 s (bands at 40 k-points) on 4 vCPUs (Intel Xeon), summing to 2.4 min.", "Gaussian-process model of a hybrid's correction to the bands, 3 runs: 1 s each on 4 vCPUs (AMD EPYC), summing to 3 s.", "HSE06+SOC single point with band energies, 2 runs (4 atoms, 75 k-points, light settings): 56 s (bands at 15 k-points) and 71 s (bands at 22 k-points) on 16 vCPUs (AMD EPYC).", "BoltzTraP2, band interpolation and Boltzmann transport (4 atoms, 12 bands, 76 irreducible k-points): 26 s on 4 vCPUs (AMD EPYC).", "BoltzTraP2, band interpolation and search for valleys (4 atoms, 12 bands, 76 irreducible k-points): 18 s on 4 vCPUs (AMD EPYC).", "Together these used 49 vCPU-minutes."]}}